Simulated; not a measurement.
{"formula": "In4Ga4Sn", "space_group": "I4/mmm", "property": "relaxed structure and formation energy", "method": {"name": "r²SCAN", "program": "dft", "known_error": "On alloys and other crystals with few anions or none in our tests, it missed measured formation enthalpies by 0.05 eV per atom and volumes by 1.5% on average. Its competing phases and elements may have used any of our builds. Put on one zero, their energies agreed within 0.13 meV per atom in nine of ten, but about one magnetic run in fifty ended in another state."}, "notes": ["A learned potential took the relaxation's first steps, and DFT finished it. No distortion of lower symmetry was looked for, except any that an order of spins or orbitals brings, so the crystal may be unstable against one.", "The values with spin–orbit coupling rest on a further run, with no atom moved. All the others leave it out.", "The hull is built from a list of measured and predicted phases of these elements, in the same method. Most of those were relaxed by a learned potential and then loosely by DFT, which in a few left the potential's cell as it was.", "The states at the Fermi level are averaged over about 0.1 eV.", "The formation energy is relative to tetragonal In, α-Ga and grey Sn.", "Our list of phases has no other structure of this formula, so none was compared.", "r²SCAN puts grey tin, the reference for Sn, about 0.1 eV per atom too far below white tin, the metal (against the real difference in Mehl et al., arXiv:2010.07168). So a metal's formation energy can be about 0.1 eV too high for each Sn atom, as our fit to measured intermetallics also finds, with a wide scatter. That changes its energy above the hull only where elemental Sn is a competing phase."], "structure": {"cell": {"a": 9.044, "c": 5.025}, "sites": [["In", "8h", 0.3272, 0.3272, 0], ["Ga", "8i", 0.3484, 0, 0], ["Sn", "2a", 0, 0, 0]], "relaxed_in": "r²SCAN", "before_relaxation": {"source": "a calculated one from the Alexandria database", "space_group": "I4/mmm", "cell": {"a": 9.226, "c": 5.018}, "sites": [["In", "8h", 0.3283, 0.3283, 0], ["Ga", "8i", 0.3458, 0, 0], ["Sn", "2a", 0, 0, 0]]}}, "values": {"formation_energy_eV_per_atom": 0.116, "energy_above_hull_meV_per_atom": 116, "cohesive_energy_eV_per_atom": 2.57, "band_gap_eV": 0.0, "states_at_fermi_level_per_eV_per_atom": 0.36, "unenhanced_sommerfeld_coefficient_mJ_per_K2_per_mol_of_atoms": 0.84, "density_g_per_cm3": 6.92, "volume_Å3_per_atom": 22.84, "magnetic_order": "none", "formation_energy_with_spin_orbit_eV_per_atom": 0.117, "band_gap_with_spin_orbit_eV": 0.0, "states_at_fermi_level_with_spin_orbit_per_eV_per_atom": 0.36, "dimensions_of_bonding": 3, "is_polar": false, "nearest_neighbours_Å": {"Ga–Ga": 2.74, "In–Ga": 2.97, "Ga–Sn": 3.15}, "neighbours": {"In": "6 Ga (2 at 2.97 and 4 at 3.36 Å), 4 In (2 at 3.13 and 2 at 3.20 Å) and 2 Sn at 3.35 Å [cuboctahedron]", "Ga": "5 Ga (1 at 2.74 and 4 at 3.17 Å), 6 In (2 at 2.97 and 4 at 3.36 Å) and 1 Sn at 3.15 Å [cuboctahedron]", "Sn": "4 Ga at 3.15 Å and 8 In at 3.35 Å [cuboctahedron]"}, "lowest_mixture_of_other_formulas": [{"formula": "Ga", "share_of_atoms": 0.444}, {"formula": "In", "share_of_atoms": 0.444}, {"formula": "Sn", "share_of_atoms": 0.111}], "energy_above_that_mixture_meV_per_atom": 116}, "notes_on_the_results": {"notes": ["No moments survive from a start with parallel spins."]}, "run_times": {"relaxation_and_ground_state": ["The learned potential PET-MAD, first guess at the structure, which DFT may not use (9 atoms): 12 s on 4 vCPUs (Intel Xeon).", "r²SCAN single point, 3 runs (9 atoms): from 7 s (45 k-points, spin-polarised) to 14 s (160 k-points, spin-polarised, light settings) on 4 vCPUs (AMD EPYC), summing to 28 s.", "r²SCAN relaxation (9 atoms, 180 k-points, 6 steps): 17 s on 4 vCPUs (AMD EPYC).", "r²SCAN relaxation (9 atoms, 500 k-points, 5 steps): 12 s on 16 vCPUs (AMD EPYC).", "r²SCAN single point with band energies (9 atoms, 256 k-points, bands at 140 k-points): 6 s on 16 vCPUs (AMD EPYC).", "r²SCAN single point with density of states (9 atoms, 6×6×6 k-mesh, 12×12×12 k-mesh for the density of states): 8 s on 16 vCPUs (AMD EPYC).", "r²SCAN+SOC single point with density of states (9 atoms, 6×6×6 k-mesh, 12×12×12 k-mesh for the density of states): 26 s on 16 vCPUs (AMD EPYC).", "Together these used 18 vCPU-minutes."]}}